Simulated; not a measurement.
{"series": "abstraction by a radical, as the face changes (reaction: CH₃(g) + H* → CH₄(g); crystal: Ge; cover of the other sites: H; at a surface Ge atom)", "what_changes": "the face", "about": "These values are gathered from the members' own records, and the series may have further members that aren't given here. A pair of members is compared in the methods that have both. The methods disagree on it if two put it in opposite orders, each by more than any stated margin, and it's otherwise too close to tell if one is within that margin. Signs are counted likewise. A percentage is null where the mean size is within the margin. Agreement between methods doesn't show that they're right.", "quantities": [{"quantity": "the largest rise on the whole way from the reactants to the products, any desorption included, in eV", "methods_and_checks": ["Plane-wave PAW DFT on slabs in the DFT code, with no zero-point terms. A learned potential proposed the structures, r²SCAN+rVV10 converged them, and any other method is a single point on those. This sort of step missed our check against measurements. Against 3 measured activation energies for an H atom to take hydrogen from silicon or diamond, with zero-point terms added and the lowest of our mechanisms for each, r²SCAN+rVV10 was off by 0.15 eV on average (131% of their mean size), and too low in each. Most of that error is diamond's, as silicon has almost no barrier. RPBE has no dispersion term, so can put a state that dispersion binds, as it does a large adsorbed molecule, far too high. The methods' agreement is therefore also counted without it. A value “on a cluster” is a hybrid's on the slab, corrected to the named method on a cluster that is cut from it, and so isn't independent of that hybrid's."], "members": [{"member": "(001)-2×1", "r²SCAN+rVV10": 0.12, "CCSD(T) on a cluster": 0.15, "HSE06-D3(BJ)": 0.17, "rev-vdW-DF2": 0.12, "RPBE": 0.15, "ωB97M-V on a cluster": 0.15}, {"member": "(110)", "note": "No saddle was found.", "r²SCAN+rVV10": 0.08, "CCSD(T) on a cluster": 0.11, "HSE06-D3(BJ)": 0.13, "rev-vdW-DF2": 0.09, "RPBE": 0.04, "ωB97M-V on a cluster": 0.11}, {"member": "(111)", "note": "No saddle was found. Its own record lists a doubt.", "r²SCAN+rVV10": 0.09, "CCSD(T) on a cluster": 0.11, "HSE06-D3(BJ)": 0.13, "rev-vdW-DF2": 0.09, "RPBE": 0.02, "ωB97M-V on a cluster": 0.11}], "agreement": {"margin": 0.03, "all methods but CCSD(T) on a cluster and RPBE and ωB97M-V on a cluster": {"on_each_member's_sign": {"agree": 3, "disagree": 0}, "on_each_pair's_order": {"agree": 0, "disagree": 0, "too_close_to_tell": 3}}, "all methods": {"on_each_member's_sign": {"agree": 2, "disagree": 0, "too_close_to_tell": 1}, "on_each_pair's_order": {"agree": 0, "disagree": 0, "too_close_to_tell": 3}}, "HSE06-D3(BJ) against r²SCAN+rVV10": {"on_each_member's_sign": {"agree": 3, "disagree": 0}, "on_each_pair's_order": {"agree": 1, "disagree": 0, "too_close_to_tell": 2}, "mean_difference": 0.0467, "mean_absolute_difference_as_percent_of_the_mean_size": 48.3, "mean_absolute_difference_in_changes_between_members_as_percent_of_their_mean_size": null}, "rev-vdW-DF2 against r²SCAN+rVV10": {"on_each_member's_sign": {"agree": 3, "disagree": 0}, "on_each_pair's_order": {"agree": 0, "disagree": 0, "too_close_to_tell": 3}, "mean_difference": 0.00333, "mean_absolute_difference_as_percent_of_the_mean_size": 3.4, "mean_absolute_difference_in_changes_between_members_as_percent_of_their_mean_size": null}, "CCSD(T) on a cluster against r²SCAN+rVV10": {"on_each_member's_sign": {"agree": 3, "disagree": 0}, "on_each_pair's_order": {"agree": 1, "disagree": 0, "too_close_to_tell": 2}, "mean_difference": 0.0267, "mean_absolute_difference_as_percent_of_the_mean_size": 27.6, "mean_absolute_difference_in_changes_between_members_as_percent_of_their_mean_size": null}, "RPBE against r²SCAN+rVV10": {"on_each_member's_sign": {"agree": 2, "disagree": 0, "too_close_to_tell": 1}, "on_each_pair's_order": {"agree": 1, "disagree": 0, "too_close_to_tell": 2}, "mean_difference": -0.0267, "mean_absolute_difference_as_percent_of_the_mean_size": 48.3, "mean_absolute_difference_in_changes_between_members_as_percent_of_their_mean_size": null}, "ωB97M-V on a cluster against r²SCAN+rVV10": {"on_each_member's_sign": {"agree": 3, "disagree": 0}, "on_each_pair's_order": {"agree": 1, "disagree": 0, "too_close_to_tell": 2}, "mean_difference": 0.0267, "mean_absolute_difference_as_percent_of_the_mean_size": 27.6, "mean_absolute_difference_in_changes_between_members_as_percent_of_their_mean_size": null}}}, {"quantity": "the adsorption energy, in eV", "methods_and_checks": ["Plane-wave PAW DFT on slabs in the DFT code, with no zero-point terms. A learned potential proposed the structures, r²SCAN+rVV10 converged them, and any other method is a single point on those. This sort of step missed our check against measurements. Against 3 measured activation energies for an H atom to take hydrogen from silicon or diamond, with zero-point terms added and the lowest of our mechanisms for each, r²SCAN+rVV10 was off by 0.15 eV on average (131% of their mean size), and too low in each. Most of that error is diamond's, as silicon has almost no barrier. RPBE has no dispersion term, so can put a state that dispersion binds, as it does a large adsorbed molecule, far too high. The methods' agreement is therefore also counted without it. A value “on a cluster” is a hybrid's on the slab, corrected to the named method on a cluster that is cut from it, and so isn't independent of that hybrid's."], "members": [{"member": "(001)-2×1", "r²SCAN+rVV10": -0.14, "CCSD(T) on a cluster": -0.16, "HSE06-D3(BJ)": -0.18, "rev-vdW-DF2": -0.13, "RPBE": 0.15, "ωB97M-V on a cluster": -0.17}, {"member": "(110)", "r²SCAN+rVV10": -0.1, "CCSD(T) on a cluster": -0.12, "HSE06-D3(BJ)": -0.14, "rev-vdW-DF2": -0.11, "RPBE": 0.04, "ωB97M-V on a cluster": -0.12}, {"member": "(111)", "note": "Its own record lists a doubt.", "r²SCAN+rVV10": -0.08, "CCSD(T) on a cluster": -0.06, "HSE06-D3(BJ)": -0.11, "rev-vdW-DF2": -0.12, "RPBE": 0.02, "ωB97M-V on a cluster": -0.07}], "agreement": {"margin": 0.03, "all methods but CCSD(T) on a cluster and RPBE and ωB97M-V on a cluster": {"on_each_member's_sign": {"agree": 3, "disagree": 0}, "on_each_pair's_order": {"agree": 0, "disagree": 0, "too_close_to_tell": 3}}, "all methods": {"on_each_member's_sign": {"agree": 0, "disagree": 2, "too_close_to_tell": 1}, "on_each_pair's_order": {"agree": 0, "disagree": 2, "too_close_to_tell": 1}}, "HSE06-D3(BJ) against r²SCAN+rVV10": {"on_each_member's_sign": {"agree": 3, "disagree": 0}, "on_each_pair's_order": {"agree": 2, "disagree": 0, "too_close_to_tell": 1}, "mean_difference": -0.0367, "mean_absolute_difference_as_percent_of_the_mean_size": 34.4, "mean_absolute_difference_in_changes_between_members_as_percent_of_their_mean_size": 16.7}, "rev-vdW-DF2 against r²SCAN+rVV10": {"on_each_member's_sign": {"agree": 3, "disagree": 0}, "on_each_pair's_order": {"agree": 0, "disagree": 0, "too_close_to_tell": 3}, "mean_difference": -0.0133, "mean_absolute_difference_as_percent_of_the_mean_size": 18.8, "mean_absolute_difference_in_changes_between_members_as_percent_of_their_mean_size": 83.3}, "CCSD(T) on a cluster against r²SCAN+rVV10": {"on_each_member's_sign": {"agree": 3, "disagree": 0}, "on_each_pair's_order": {"agree": 2, "disagree": 0, "too_close_to_tell": 1}, "mean_difference": -0.00667, "mean_absolute_difference_as_percent_of_the_mean_size": 18.7, "mean_absolute_difference_in_changes_between_members_as_percent_of_their_mean_size": 66.7}, "RPBE against r²SCAN+rVV10": {"on_each_member's_sign": {"agree": 0, "disagree": 2, "too_close_to_tell": 1}, "on_each_pair's_order": {"agree": 0, "disagree": 2, "too_close_to_tell": 1}, "mean_difference": 0.177, "mean_absolute_difference_as_percent_of_the_mean_size": 165.6, "mean_absolute_difference_in_changes_between_members_as_percent_of_their_mean_size": 316.7}, "ωB97M-V on a cluster against r²SCAN+rVV10": {"on_each_member's_sign": {"agree": 3, "disagree": 0}, "on_each_pair's_order": {"agree": 2, "disagree": 0, "too_close_to_tell": 1}, "mean_difference": -0.0133, "mean_absolute_difference_as_percent_of_the_mean_size": 18.7, "mean_absolute_difference_in_changes_between_members_as_percent_of_their_mean_size": 66.7}}}, {"quantity": "the reaction energy, in eV", "methods_and_checks": ["Plane-wave PAW DFT on slabs in the DFT code, with no zero-point terms. A learned potential proposed the structures, r²SCAN+rVV10 converged them, and any other method is a single point on those. This sort of step missed our check against measurements. Against 3 measured activation energies for an H atom to take hydrogen from silicon or diamond, with zero-point terms added and the lowest of our mechanisms for each, r²SCAN+rVV10 was off by 0.15 eV on average (131% of their mean size), and too low in each. Most of that error is diamond's, as silicon has almost no barrier. RPBE has no dispersion term, so can put a state that dispersion binds, as it does a large adsorbed molecule, far too high. The methods' agreement is therefore also counted without it. A value “on a cluster” is a hybrid's on the slab, corrected to the named method on a cluster that is cut from it, and so isn't independent of that hybrid's."], "members": [{"member": "(001)-2×1", "r²SCAN+rVV10": -1.5, "CCSD(T) on a cluster": -1.54, "HSE06-D3(BJ)": -1.61, "rev-vdW-DF2": -1.73, "RPBE": -1.7, "ωB97M-V on a cluster": -1.62}, {"member": "(110)", "r²SCAN+rVV10": -1.51, "CCSD(T) on a cluster": -1.54, "HSE06-D3(BJ)": -1.6, "rev-vdW-DF2": -1.74, "RPBE": -1.72, "ωB97M-V on a cluster": -1.61}, {"member": "(111)", "note": "Its own record lists a doubt.", "r²SCAN+rVV10": -1.51, "CCSD(T) on a cluster": -1.55, "HSE06-D3(BJ)": -1.61, "rev-vdW-DF2": -1.73, "RPBE": -1.7, "ωB97M-V on a cluster": -1.62}], "agreement": {"margin": 0.03, "all methods but CCSD(T) on a cluster and RPBE and ωB97M-V on a cluster": {"on_each_member's_sign": {"agree": 3, "disagree": 0}, "on_each_pair's_order": {"agree": 0, "disagree": 0, "too_close_to_tell": 3}}, "all methods": {"on_each_member's_sign": {"agree": 3, "disagree": 0}, "on_each_pair's_order": {"agree": 0, "disagree": 0, "too_close_to_tell": 3}}, "HSE06-D3(BJ) against r²SCAN+rVV10": {"on_each_member's_sign": {"agree": 3, "disagree": 0}, "on_each_pair's_order": {"agree": 0, "disagree": 0, "too_close_to_tell": 3}, "mean_difference": -0.1, "mean_absolute_difference_as_percent_of_the_mean_size": 6.6, "mean_absolute_difference_in_changes_between_members_as_percent_of_their_mean_size": null}, "rev-vdW-DF2 against r²SCAN+rVV10": {"on_each_member's_sign": {"agree": 3, "disagree": 0}, "on_each_pair's_order": {"agree": 0, "disagree": 0, "too_close_to_tell": 3}, "mean_difference": -0.227, "mean_absolute_difference_as_percent_of_the_mean_size": 15.0, "mean_absolute_difference_in_changes_between_members_as_percent_of_their_mean_size": null}, "CCSD(T) on a cluster against r²SCAN+rVV10": {"on_each_member's_sign": {"agree": 3, "disagree": 0}, "on_each_pair's_order": {"agree": 0, "disagree": 0, "too_close_to_tell": 3}, "mean_difference": -0.0367, "mean_absolute_difference_as_percent_of_the_mean_size": 2.4, "mean_absolute_difference_in_changes_between_members_as_percent_of_their_mean_size": null}, "RPBE against r²SCAN+rVV10": {"on_each_member's_sign": {"agree": 3, "disagree": 0}, "on_each_pair's_order": {"agree": 0, "disagree": 0, "too_close_to_tell": 3}, "mean_difference": -0.2, "mean_absolute_difference_as_percent_of_the_mean_size": 13.3, "mean_absolute_difference_in_changes_between_members_as_percent_of_their_mean_size": null}, "ωB97M-V on a cluster against r²SCAN+rVV10": {"on_each_member's_sign": {"agree": 3, "disagree": 0}, "on_each_pair's_order": {"agree": 0, "disagree": 0, "too_close_to_tell": 3}, "mean_difference": -0.11, "mean_absolute_difference_as_percent_of_the_mean_size": 7.3, "mean_absolute_difference_in_changes_between_members_as_percent_of_their_mean_size": null}}}]}